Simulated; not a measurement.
{"material": "amorphous Ti₀.₉Ta₀.₁O₁.₇₆N₀.₂ on GaN", "family": "amorphous insulators on GaN and silicon carbide", "design": {"channel": "GaN", "host": "Ti", "guest": "Ta", "share": 0.1, "nitrogen": 0.1}, "what": "one cell of amorphous Ti₀.₉Ta₀.₁O₁.₇₆N₀.₂", "formula": "Ta4Ti32N8O62", "method": "Quenched from the melt with the learned potential PET-MAD, which also gave the vibrations, and relaxed with its cell in r²SCAN (our DFT code). The gap with vibrations is from one snapshot, so its difference from the gap at rest is noisy. A gap is at Γ. It passes over one filled level for every 20 anions, and up to as many empty ones that are spread over fewer than ten atoms. The number of empty levels that are passed over is 0 in r²SCAN, 0 in HSE06, and in dielectric-dependent PBE0 0 at rest and 1 in the snapshot. So those four gaps may not all end on the same level. With no empty level passed over in each, and the same filled ones, the gaps would be 2.82, 3.80, 4.17 and 3.91 eV. Our DFT code is version 0.2.0, and VASP is version 6.6.1, in our patched build r10. PET-MAD gives forces in two ways, as the gradient of its energy and by a quicker direct prediction, which needn't agree with it. This cell was quenched with the gradient, and the glasses in the method's own check against measurements with the direct forces. The optical permittivity is from r²SCAN in VASP.", "check_against_measurements": {"summary": "Barriers for holes were compared with 18 photoemission values from three groups, mostly of simple oxides on GaN. A change of insulator within one group's values was 0.63 eV off, against 1.03 eV for predicting no change, but among the metal oxides alone it was hardly better than predicting no change. Barriers for electrons failed the same check (1.6 eV off, no better than no change), and oxynitrides, the interface's own dipole and the other properties are unchecked.", "properties": {"barrier for holes": {"bar": "missed, with an error in a change of 0.63 eV, where 0.5 was allowed and predicting no change gives 1.03", "least_change_taken_as_resolved": "0.65 eV"}}, "failed": {"barrier for electrons": "an error in a change of 1.63 eV, against a bar of 0.50 and 1.60 for predicting no change"}}, "known_limit": "Against 12 measured cases on GaN and SiC, ten of this method's conduction edges were within about 0.8 eV, as often high as low. MgO's was about 3 eV too low, and that of an oxide of Al and Ti 1.5 eV too high. So a change in the barrier for electrons between insulators was no better than predicting none.", "caveats": ["By our own rule, a cell is partly crystallised if its cations' strongest Bragg peak is over half a perfect crystal's. Glassy ones have 0.15 to 0.4 of it, and some lie between.", "The hybrid's gaps of these glasses can miss those of real films by about 2 eV either way. Silica's is 9.9 eV against a measured 8.9 (Afanas'ev and Stesmans, 2000), and MgO's barriers on GaN are 2.3 eV for holes and 0.1 for electrons, against a measured 1.2 and 2.8 (Supardan and colleagues, 2019)."], "quench_ps": 14.7, "partly_crystallised": false, "density_g_cm3": 3.91, "optical_permittivity_zz": 4.914, "gap_ev": {"r2scan": 2.824, "hse06": 3.803, "dielectric_dependent_pbe0": 4.172, "dielectric_dependent_pbe0_with_vibrations": 4.016}, "cations": {"Ta": {"anions_around": 5.75, "median_bond_angstrom": 2.02}, "Ti": {"anions_around": 5.156, "median_bond_angstrom": 1.913}}, "largest_force_left_ev_angstrom": 0.064, "structure_from_learned_potential": {"lattice_angstrom": [[11.282, 0.0, 0.0], [0.0, 11.282, 0.0], [0.0, 0.0, 11.282]], "sites_fractional": [["O", 0.8163, 0.4113, 0.7236], ["Ta", 0.6051, 0.5536, 0.3293], ["Ti", 0.9104, 0.9738, 0.0175], ["Ti", 0.2692, 0.3163, 0.0018], ["Ti", 0.3142, 0.6951, 0.9471], ["Ti", 0.5253, 0.5717, 0.6353], ["O", 0.0166, 0.7506, 0.5717], ["O", 0.9121, 0.2538, 0.8829], ["O", 0.0667, 0.9844, 0.9806], ["O", 0.2502, 0.5848, 0.8476], ["O", 0.4755, 0.6888, 0.9322], ["O", 0.8893, 0.0975, 0.6335], ["O", 0.6752, 0.9486, 0.2873], ["Ti", 0.51, 0.9768, 0.3421], ["O", 0.0291, 0.5595, 0.6978], ["Ti", 0.979, 0.9732, 0.3139], ["Ta", 0.3596, 0.5475, 0.1842], ["Ti", 0.8954, 0.6662, 0.9893], ["Ta", 0.1471, 0.8012, 0.4745], ["Ti", 0.0634, 0.4197, 0.6143], ["O", 0.6555, 0.8766, 0.813], ["O", 0.9516, 0.3255, 0.3736], ["O", 0.6677, 0.1294, 0.0647], ["N", 0.6933, 0.6963, 0.3595], ["N", 0.9691, 0.5715, 0.3737], ["Ti", 0.4367, 0.8868, 0.5767], ["Ti", 0.7362, 0.8454, 0.4101], ["N", 0.0147, 0.9007, 0.7431], ["O", 0.9229, 0.6476, 0.1412], ["Ti", 0.5932, 0.707, 0.0364], ["O", 0.5894, 0.5186, 0.4972], ["O", 0.1427, 0.4361, 0.4788], ["O", 0.7484, 0.2564, 0.5557], ["O", 0.2585, 0.9954, 0.1396], ["O", 0.1378, 0.8549, 0.3022], ["Ti", 0.4547, 0.2561, 0.2511], ["N", 0.2814, 0.8432, 0.5571], ["Ti", 0.2704, 0.8493, 0.2032], ["Ti", 0.2105, 0.1403, 0.1941], ["O", 0.8384, 0.7053, 0.7734], ["O", 0.4194, 0.0392, 0.4692], ["O", 0.5383, 0.747, 0.6334], ["N", 0.8803, 0.0144, 0.1779], ["Ti", 0.7599, 0.499, 0.8446], ["Ti", 0.8341, 0.2489, 0.7213], ["O", 0.3093, 0.2092, 0.3314], ["O", 0.0841, 0.0957, 0.2868], ["O", 0.7058, 0.201, 0.7964], ["O", 0.7858, 0.8487, 0.5821], ["Ti", 0.8462, 0.3549, 0.2413], ["O", 0.6536, 0.5984, 0.7434], ["O", 0.0474, 0.6871, 0.8903], ["O", 0.3354, 0.2704, 0.8628], ["O", 0.4177, 0.5773, 0.353], ["O", 0.3633, 0.5932, 0.5906], ["O", 0.5001, 0.0623, 0.9097], ["O", 0.4934, 0.4114, 0.2272], ["Ti", 0.3014, 0.5299, 0.4634], ["O", 0.0524, 0.9575, 0.486], ["Ti", 0.101, 0.5302, 0.8466], ["Ti", 0.636, 0.9834, 0.9395], ["O", 0.1986, 0.6496, 0.424], ["O", 0.6111, 0.8684, 0.0506], ["O", 0.8884, 0.8168, 0.3384], ["Ti", 0.3904, 0.2103, 0.486], ["N", 0.749, 0.4845, 0.2689], ["O", 0.5409, 0.1147, 0.2493], ["O", 0.4042, 0.2006, 0.6614], ["O", 0.4707, 0.4455, 0.7311], ["O", 0.9767, 0.2864, 0.5958], ["O", 0.2285, 0.4793, 0.2622], ["Ti", 0.0651, 0.4579, 0.3264], ["Ti", 0.1428, 0.9387, 0.8494], ["Ti", 0.9358, 0.9455, 0.6014], ["O", 0.5748, 0.8882, 0.4659], ["O", 0.7704, 0.217, 0.313], ["O", 0.3431, 0.4606, 0.0428], ["O", 0.2583, 0.8315, 0.8925], ["O", 0.7974, 0.0424, 0.9238], ["N", 0.1284, 0.2222, 0.0709], ["O", 0.8604, 0.0359, 0.419], ["O", 0.8468, 0.2728, 0.0953], ["O", 0.915, 0.5088, 0.9183], ["O", 0.696, 0.3839, 0.9352], ["Ti", 0.6908, 0.7687, 0.7067], ["Ti", 0.3902, 0.098, 0.795], ["Ta", 0.8707, 0.2023, 0.4728], ["Ti", 0.9877, 0.7305, 0.7338], ["O", 0.3363, 0.3658, 0.538], ["O", 0.7258, 0.6321, 0.9793], ["O", 0.4414, 0.9735, 0.7066], ["O", 0.3537, 0.231, 0.1162], ["N", 0.2933, 0.6989, 0.119], ["O", 0.9959, 0.4104, 0.174], ["Ti", 0.8576, 0.6463, 0.2913], ["Ti", 0.3475, 0.3542, 0.7068], ["O", 0.1764, 0.3938, 0.7241], ["O", 0.1252, 0.412, 0.958], ["Ti", 0.7537, 0.2302, 0.9543], ["O", 0.5113, 0.2658, 0.4152], ["Ti", 0.7301, 0.0874, 0.2124], ["Ti", 0.0045, 0.3179, 0.0275], ["O", 0.4072, 0.8684, 0.2818], ["O", 0.8703, 0.8252, 0.9957], ["O", 0.5369, 0.6283, 0.1701], ["O", 0.2347, 0.0614, 0.8073]]}, "structure_after_r2scan": {"lattice_angstrom": [[11.081, -0.017, 0.028], [-0.017, 11.334, -0.028], [0.028, -0.028, 11.361]], "sites_fractional": [["O", 0.8114, 0.4055, 0.7252], ["Ta", 0.6049, 0.5557, 0.3308], ["Ti", 0.9112, 0.9724, 0.0176], ["Ti", 0.2747, 0.3158, 0.0017], ["Ti", 0.3135, 0.6987, 0.9446], ["Ti", 0.5271, 0.5723, 0.6343], ["O", 0.0152, 0.7544, 0.575], ["O", 0.9118, 0.2504, 0.8812], ["O", 0.07, 0.9885, 0.9834], ["O", 0.2538, 0.5817, 0.8499], ["O", 0.4772, 0.6904, 0.9286], ["O", 0.8879, 0.0972, 0.6318], ["O", 0.6738, 0.9462, 0.2864], ["Ti", 0.5074, 0.9749, 0.3421], ["O", 0.0284, 0.5591, 0.6981], ["Ti", 0.976, 0.9748, 0.3134], ["Ta", 0.3606, 0.5501, 0.1831], ["Ti", 0.8972, 0.6646, 0.9887], ["Ta", 0.1464, 0.8022, 0.4738], ["Ti", 0.0614, 0.4199, 0.6139], ["O", 0.6536, 0.8764, 0.814], ["O", 0.9459, 0.3289, 0.375], ["O", 0.6635, 0.1312, 0.066], ["N", 0.6933, 0.699, 0.3584], ["N", 0.971, 0.575, 0.3733], ["Ti", 0.4381, 0.8881, 0.5777], ["Ti", 0.7362, 0.8477, 0.4101], ["N", 0.0167, 0.902, 0.7468], ["O", 0.9267, 0.6457, 0.1392], ["Ti", 0.5924, 0.7074, 0.0364], ["O", 0.5928, 0.5195, 0.4968], ["O", 0.1411, 0.4345, 0.4784], ["O", 0.74, 0.2527, 0.5542], ["O", 0.2634, 0.9956, 0.1389], ["O", 0.1393, 0.854, 0.303], ["Ti", 0.4561, 0.257, 0.2522], ["N", 0.2807, 0.8437, 0.5592], ["Ti", 0.2699, 0.8496, 0.2009], ["Ti", 0.2132, 0.1396, 0.1936], ["O", 0.8408, 0.7106, 0.7754], ["O", 0.4164, 0.0391, 0.4681], ["O", 0.5392, 0.7468, 0.6329], ["N", 0.8791, 0.0155, 0.1766], ["Ti", 0.7562, 0.4952, 0.845], ["Ti", 0.8345, 0.2434, 0.7256], ["O", 0.3084, 0.2125, 0.3306], ["O", 0.0864, 0.0945, 0.2875], ["O", 0.7016, 0.1962, 0.7981], ["O", 0.7851, 0.8505, 0.5822], ["Ti", 0.8438, 0.3542, 0.2401], ["O", 0.6565, 0.6001, 0.7426], ["O", 0.0509, 0.684, 0.8912], ["O", 0.3407, 0.2726, 0.8617], ["O", 0.4176, 0.5809, 0.3524], ["O", 0.3623, 0.5886, 0.5922], ["O", 0.4951, 0.0613, 0.9122], ["O", 0.4937, 0.4121, 0.2317], ["Ti", 0.3006, 0.5289, 0.4628], ["O", 0.0512, 0.9577, 0.4873], ["Ti", 0.103, 0.5256, 0.8457], ["Ti", 0.6329, 0.9812, 0.9403], ["O", 0.1981, 0.6494, 0.43], ["O", 0.6105, 0.8677, 0.052], ["O", 0.8904, 0.8181, 0.3366], ["Ti", 0.3907, 0.2101, 0.4851], ["N", 0.7504, 0.4876, 0.267], ["O", 0.5371, 0.111, 0.2502], ["O", 0.4084, 0.2022, 0.6596], ["O", 0.4783, 0.4441, 0.7294], ["O", 0.9734, 0.2866, 0.5948], ["O", 0.2282, 0.4823, 0.2644], ["Ti", 0.0639, 0.4581, 0.3265], ["Ti", 0.1448, 0.9447, 0.85], ["Ti", 0.9374, 0.9444, 0.6053], ["O", 0.5748, 0.8901, 0.4666], ["O", 0.7661, 0.2173, 0.3106], ["O", 0.3469, 0.4593, 0.0455], ["O", 0.2606, 0.8352, 0.8895], ["O", 0.7958, 0.0403, 0.9266], ["N", 0.1311, 0.2223, 0.0717], ["O", 0.8559, 0.0378, 0.4153], ["O", 0.8453, 0.274, 0.0929], ["O", 0.9139, 0.5076, 0.915], ["O", 0.6894, 0.3819, 0.936], ["Ti", 0.6918, 0.7699, 0.7073], ["Ti", 0.3921, 0.1015, 0.7935], ["Ta", 0.8659, 0.2029, 0.4737], ["Ti", 0.9926, 0.7303, 0.7366], ["O", 0.3363, 0.3633, 0.5376], ["O", 0.7255, 0.6314, 0.9784], ["O", 0.4432, 0.9765, 0.7052], ["O", 0.3577, 0.2306, 0.1163], ["N", 0.2922, 0.6987, 0.115], ["O", 0.9972, 0.4075, 0.1751], ["Ti", 0.8596, 0.6479, 0.2889], ["Ti", 0.3517, 0.3545, 0.705], ["O", 0.1758, 0.3933, 0.7236], ["O", 0.1273, 0.4083, 0.9566], ["Ti", 0.7482, 0.2295, 0.9554], ["O", 0.5151, 0.2637, 0.4149], ["Ti", 0.7261, 0.0871, 0.2127], ["Ti", 0.0052, 0.3157, 0.0285], ["O", 0.4058, 0.8624, 0.2836], ["O", 0.8734, 0.823, 0.9961], ["O", 0.5368, 0.6273, 0.1689], ["O", 0.2323, 0.0687, 0.8024]]}, "run_times": ["r²SCAN and HSE06 on the channel's crystal in our DFT code (4 atoms): 11 s on 16 vCPUs (Intel Xeon).", "melt and quench of the insulator on the channel with PET-MAD, 10 runs (286 atoms): 1,204 to 2,540 s each on 16 vCPUs (AMD EPYC, Intel Xeon).", "r²SCAN relaxation of the stack in our DFT code, 10 runs (376 atoms): 294 to 1,005 s each on 16 vCPUs (AMD EPYC, Intel Xeon).", "melt, quench and vibrations of the glass with PET-MAD, on its energy's gradient, 6 runs (106 atoms): 3,143 to 3,924 s each on 4 vCPUs (AMD EPYC).", "r²SCAN relaxation of the glass in our DFT code, 6 runs (106 atoms): 143 to 708 s each on 16 vCPUs (AMD EPYC, Intel Xeon).", "levels of the glass in our DFT code, once with HSE06 and twice with dielectric-dependent PBE0, 6 runs (106 atoms): 337 to 594 s each on 16 vCPUs (AMD EPYC)."]}